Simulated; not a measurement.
{"formula": "Au8In2Bi", "space_group": "P-1", "property": "orbital make-up of the electronic states", "method": {"name": "r²SCAN, with Löwdin's projections of the states", "program": "our DFT code", "known_error": "In our tests on 61 crystals, our DFT code and VASP agreed within 0.05 eV on a centre and 1 point on a share nine times in ten, but another choice of orbitals often changes a share by 10 to 60% of itself, and typically moves a centre by 0.1 eV, or by 0.3 for an early metal's d and 0.7 for a metal's p."}, "notes": ["Our DFT code projects the states on free atoms' orbitals, made orthogonal by Löwdin's method, and our own script averages over energy, so counts and shares are approximate.", "A shell's centre is the mean energy of the middle 80% of its filled states, over all its element's atoms, and its marks are the means around their 10% and 90% points. Its count includes its share of the bonds, so a formally empty shell has one too.", "Energies are from the Fermi level, and states are counted down to −12 eV, or −17 for In 5s, In 5p, Bi 6s and Bi 6p. A shell may have gaps between its marks, so its centre is a mean and needn't be a level. Weight in a distant band can pull a mark far out, and the centre too.", "Densities of states are of both spins, and are converged to about 5%, except beside narrow peaks and in dips. Those at the Fermi level are averaged over about 0.1 eV, so beside a steep edge they take in its tail.", "The rest of the states lies in shells that aren't named, such as most elements' outer s, or in no orbital, as between the atoms. Most metals' empty p shells aren't projected on, so their neighbours' counts and shares take in part of that weight.", "These states are calculated without spin–orbit coupling, which would split Au 5d, Bi 6p and In 5p.", "The remaining notes are on the crystal's structure and ground state.", "The crystal's structure is within 0.1 Å of space group C2/m."], "structure": {"cell": {"a": 5.545, "b": 5.681, "c": 7.851, "alpha": 68.7, "beta": 78.45, "gamma": 89.99}, "sites": [["Au", "2i", 0.2712, 0.8352, 0.3296], ["Au", "2i", 0.2745, 0.4239, 0.6651], ["Au", "2i", 0.2721, 0.9186, 0.6626], ["Au", "2i", 0.5002, 0.2585, 0.0005], ["In", "2i", 0.1868, 0.3424, 0.3164], ["Bi", "1a", 0, 0, 0]], "relaxed_in": "r²SCAN", "starting_structure": "a calculated one from the Alexandria database"}, "values": {"filled_shells": {"Au 5d": {"electrons_per_atom": 9.7, "centre_eV": -4.49, "lower_mark_eV": -6.2, "upper_mark_eV": -2.8}, "In 5s": {"electrons_per_atom": 1.4, "centre_eV": -5.63, "lower_mark_eV": -8.5, "upper_mark_eV": -0.8}, "In 5p": {"electrons_per_atom": 2.2, "centre_eV": -3.92, "lower_mark_eV": -7.3, "upper_mark_eV": -0.6}, "Bi 6s": {"electrons_per_atom": 1.9, "centre_eV": -10.86, "lower_mark_eV": -12.0, "upper_mark_eV": -3.2}, "Bi 6p": {"electrons_per_atom": 3.3, "centre_eV": -3.51, "lower_mark_eV": -6.9, "upper_mark_eV": -0.5}}, "states_at_the_fermi_level_per_eV_per_atom": 0.29, "mean_states_per_eV_per_atom_in_ranges_from_the_fermi_level": {"−1.5 to 0 eV": 0.35, "−0.3 to 0 eV": 0.31, "0 to 0.3 eV": 0.28, "0 to 1.5 eV": 0.3}, "shares_at_the_fermi_level_percent": {"Au 5d": 21, "In 5p": 21, "Bi 6p": 16, "In 5s": 10, "Bi 6s": 1, "the rest": 32}, "states_at_the_fermi_level_per_eV_per_atom_of_its_element": {"Au 5d": 0.081, "In 5s": 0.15, "In 5p": 0.32, "Bi 6s": 0.037, "Bi 6p": 0.49}}, "ground_state": {"method": "r²SCAN", "program": "our DFT code", "energy_above_hull_meV_per_atom": 46, "magnetic_order": "none"}, "notes_on_the_results": {"notes": ["Within 1.5 eV of the Fermi level the density of states, per eV and atom and averaged over about 0.1 eV, is highest (0.40) at −0.35 eV. Within 1.5 eV of the Fermi level it is lowest (0.27) at +0.25 eV."]}, "run_times": {"this_property": ["Our DFT code, r²SCAN single point with density of states (11 atoms, 245 k-points, 1,404-point k-mesh for the density of states): 2.7 min on 16 vCPUs (Intel Xeon)."]}}